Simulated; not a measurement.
{"formula": "CuAgAu2", "space_group": "Pmm2", "property": "orbital make-up of the electronic states", "method": {"name": "r²SCAN, with Löwdin's projections of the states", "program": "our DFT code", "known_error": "In our tests on 61 crystals, our DFT code and VASP agreed within 0.05 eV on a centre and 1 point on a share nine times in ten, but another choice of orbitals often changes a share by 10 to 60% of itself, and typically moves a centre by 0.1 eV, or by 0.3 for an early metal's d and 0.7 for a metal's p."}, "notes": ["Our DFT code projects the states on free atoms' orbitals, made orthogonal by Löwdin's method, and our own script averages over energy, so counts and shares are approximate.", "A shell's centre is the mean energy of the middle 80% of its filled states, over all its element's atoms, and its marks are the means around their 10% and 90% points. Its count includes its share of the bonds, so a formally empty shell has one too.", "Energies are from the Fermi level, and states are counted down to −12 eV. A shell may have gaps between its marks, so its centre is a mean and needn't be a level. Weight in a distant band can pull a mark far out, and the centre too.", "Densities of states are of both spins, and are converged to about 5%, except beside narrow peaks and in dips. Those at the Fermi level are averaged over about 0.1 eV, so beside a steep edge they take in its tail.", "These states are calculated without spin–orbit coupling, which would split Au 5d."], "caution": "Some of these results are doubtful; see the notes after them.", "values": {"filled_shells": {"Cu 3d": {"electrons_per_atom": 9.8, "centre_eV": -2.3, "lower_mark_eV": -3.9, "upper_mark_eV": -1.7}, "Ag 4d": {"electrons_per_atom": 9.9, "centre_eV": -4.8, "lower_mark_eV": -6.5, "upper_mark_eV": -2.8}, "Au 5d": {"electrons_per_atom": 9.8, "centre_eV": -4.52, "lower_mark_eV": -6.4, "upper_mark_eV": -2.4}}, "states_at_the_fermi_level_per_eV_per_atom": 0.26, "mean_states_per_eV_per_atom_in_ranges_from_the_fermi_level": {"−1.5 to 0 eV": 0.29, "−0.3 to 0 eV": 0.26, "0 to 0.3 eV": 0.27, "0 to 1.5 eV": 0.26}, "shares_at_the_fermi_level_percent": {"Au 5d": 12, "Cu 3d": 10, "Ag 4d": 4, "the rest": 74}, "states_at_the_fermi_level_per_eV_per_atom_of_its_element": {"Cu 3d": 0.1, "Ag 4d": 0.046, "Au 5d": 0.063}}, "structure": {"cell": {"a": 2.828, "b": 4.67, "c": 4.875}, "sites": [["Cu", "1a", 0, 0, 0], ["Ag", "1b", 0, 0.5, 0.3448], ["Au", "1c", 0.5, 0, 0.5031], ["Au", "1d", 0.5, 0.5, 0.8562]], "relaxed_in": "r²SCAN", "starting_structure": "a calculated one from the Alexandria database"}, "ground_state": {"method": "r²SCAN", "program": "our DFT code", "energy_above_hull_meV_per_atom": 58, "magnetic_order": "none"}, "notes_on_the_results": {"notes": ["Within 1.5 eV of the Fermi level the density of states, per eV and atom and averaged over about 0.1 eV, is highest (0.40) at the lower end of that range. Within 1.5 eV of the Fermi level it is lowest (0.24) at +1.30 eV.", "The rest of the states lies in shells that aren't named, such as most elements' outer s, or in no orbital, as between the atoms. At the Fermi level it is so large that the named shells are a poor description. Most metals' empty p shells aren't projected on, so their neighbours' counts and shares take in part of that weight.", "The remaining notes are on the crystal's structure and ground state.", "The crystal lies 58 meV per atom above another structure of this formula, one from Alexandria in space group P4/mmm."]}, "run_times": {"this_property": ["Our DFT code, r²SCAN single point with density of states (4 atoms, 728 k-points, 4,508-point k-mesh for the density of states): 96 s on 4 vCPUs (Intel Xeon)."]}}